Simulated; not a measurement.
{"formula": "La2Ga3Ge", "space_group": "Pmm2", "property": "plasma frequency and Fermi velocity", "method": {"name": "r²SCAN", "program": "The DFT code and BoltzTraP2 26.3.1", "known_error": "In our tests on 28 metals, its plasma frequencies missed the measured ones by 13% in the median and were mostly too high, most of all in the magnets Fe and FeSn, at 1.7 and 2.6 times the measured."}, "notes": ["BoltzTraP2 interpolated the bands from 640 irreducible k-points. The sums over the Fermi surface are at 300 K, without spin–orbit coupling. The plasma frequency is Drude's, unscreened. All electrons are taken to have one mean free path λ, which isn't calculated. Correlations that make electrons heavier are left out."], "values": {"plasma_frequency_eV": 3.53, "rms_fermi_velocity_1e5_m_per_s": 5.38, "resistivity_times_mean_free_path_1e-16_ohm_m2": 22.2, "lowest_plasma_frequency_eV": 3.1, "highest_plasma_frequency_eV": 3.9, "resistivity_times_mean_free_path_along_best_axis_1e-16_ohm_m2": 18.3, "resistivity_times_mean_free_path_along_worst_axis_1e-16_ohm_m2": 28.2}, "structure": {"cell": {"a": 4.263, "b": 4.488, "c": 7.376}, "sites": [["La", "1a", 0, 0, 0], ["La", "1c", 0.5, 0, 0.4933], ["Ga", "1b", 0, 0.5, 0.3351], ["Ga", "1b", 0, 0.5, 0.6669], ["Ga", "1d", 0.5, 0.5, 0.8255], ["Ge", "1d", 0.5, 0.5, 0.1606]], "relaxed_in": "r²SCAN", "starting_structure": "a calculated one from the Alexandria database"}, "ground_state": {"method": "r²SCAN", "program": "dft", "energy_above_hull_meV_per_atom": 0, "magnetic_order": "none"}, "notes_on_the_results": {"notes": ["The plasma frequency is 3.90 eV along a, 3.53 along c and 3.10 along b, with a root mean square of 3.53. On their own k-mesh, these sums have 0.39 states per eV and atom at the Fermi level.", "The resistivity times λ is 18.3 × 10⁻¹⁶ Ω m² along a, 22.3 along c and 28.2 along b, with a harmonic mean of 22.2."]}, "run_times": {"this_property": ["r²SCAN single point with band energies (6 atoms, 300 k-points, bands at 105 k-points): 26 s on 4 vCPUs (AMD EPYC).", "r²SCAN single point with band energies, 4 runs (6 atoms, 300 k-points): from 12 s (bands at 252 k-points) to 16 s (bands at 320 k-points) on 16 vCPUs (AMD EPYC), summing to 57 s.", "BoltzTraP2, band interpolation and Boltzmann transport, 3 runs (6 atoms, 3 bands): from 5 s (105 irreducible k-points) to 6 s (640 irreducible k-points) on 4 vCPUs (AMD EPYC), summing to 16 s.", "Together these used 18 vCPU-minutes."]}}